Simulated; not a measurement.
{"title": "H₂O replacing H on (*Si)₂(*SiH)SiH, with NH₃ as the proton's relay, on Si(100)-(2×1), with one H on each dimer atom", "sort": "exchange of an end group", "process": "chemical etching, by neutral molecules or atoms in a vacuum, with no ions, light or solvent", "equation": "(*Si)₂(*SiH)SiH + H₂O(g) + NH₃(g) → (*Si)₂(*SiH)Si(OH) + H₂(g) + NH₃(g)", "notation": "A star marks an atom that is bound to the rest of the solid, a dot a dangling bond, and (g) one molecule or atom in the gas.", "surface": "Si(100)-(2×1), with one H on each dimer atom.", "molecules": ["H₂O, water", "NH₃, ammonia"], "series": [{"series": "A molecule breaks one of a surface atom's bonds (the proton's relay: NH₃; the surface: Si(100)-(2×1), with one H on each dimer atom; the site: 1; the bond: to H; the atom's end groups: H; the atom's bonds to the solid: 3)", "what_changes": "the etchant", "here": "H₂O"}, {"series": "A molecule breaks one of a surface atom's bonds (the etchant: H₂O; the surface: Si(100)-(2×1), with one H on each dimer atom; the site: 1; the bond: to H; the atom's end groups: H; the atom's bonds to the solid: 3)", "what_changes": "the proton's relay", "here": "NH₃"}, {"series": "A molecule breaks one of a surface atom's bonds (the etchant: H₂O; the proton's relay: NH₃; the atom's end groups: H; the atom's bonds to the solid: 3; the kind of bond: an end group's)", "what_changes": "the surface and its site", "here": "Si(100)-(2×1), with one H on each dimer atom; site 1; (*Si)₂(*SiH)SiH; bond to H"}], "method": {"slab": "The slab was cut from the bulk crystal, with 7 atomic layers and an H-capped back. The lowest 2 layers and their H are held. For this record DFT relaxed all but the 32 held atoms of the slab's 80 (Si₅₆H₂₄), in a periodic cell of 10.87 by 10.87 Å at 90° (1.18 nm²) that is 27.5 Å high.", "dft": "Plane-wave PAW DFT, with a cutoff of 540 eV (around which the plane waves fade out), a 2×2 mesh of k-points shifted from Γ by 0.5 and 0.5 of a step, Gaussian smearing of 0.01 eV and a dipole correction. Each gas is one molecule in a box, at the same cutoff. Structures were converged on r²SCAN+rVV10's own forces, to 0.03 eV/Å unless a doubt says otherwise, by our optimiser, in which a learned potential only chooses the next point. Each energy is then a single point with a search for lower electronic states, magnetic ones included. The values in HSE06-D3(BJ), rev-vdW-DF2, RPBE and ωB97M-V are such single points on r²SCAN+rVV10's structures, and not those methods' own minima or saddles. RPBE has no dispersion term, so can put a state that dispersion binds, as it does a large adsorbed molecule, far too high.", "search": "Paths were searched with the potential PET-MAD (PET-MAD-S 1.6, learned from r²SCAN without spin), with D3(BJ) added. From 1 choice of reacting atoms it relaxed 179 poses with the bonds half made, tried to climb from 28 of them to saddles, and drove the bonds from 16 other starts, and found 34 paths, repeats included. 5 of the lowest paths were then tried in DFT. The record gives one that runs downhill from the gas if there is one, and otherwise the lowest, preferring those without side reactions. Each saddle has a negative curvature in DFT, and was followed down on both sides. A lower path, or another reaction altogether, may exist. Any barrier between the gas and the path's start wasn't searched for in DFT. Beside those counts, a second search from 40 new starts, with another learned potential, offered DFT two further paths. The lowest product was also sought by a second search, from new starts.", "clusters": "A value “on a cluster” is the slab's in ωB97M-V, plus the named method's less ωB97M-V's on H15NOSi4, which is cut from each structure around the reacting atoms, with H on its 8 cut bonds. A gas is its own cluster. Those runs are the DFT code's, all-electron and scalar-relativistic, with the functionals in x2c-TZVPPall with added diffuse functions, and with no counterpoise correction. CCSD(T) is on restricted Hartree–Fock orbitals, with a frozen core and frozen natural orbitals, in x2c-TZVPPall, and MP2 adds the step to x2c-QZVPPall with diffuse functions, without extrapolating. Whatever the cluster leaves out, such as most of a molecule's binding by dispersion, stays the hybrid's. As a test of the cut, the change from r²SCAN+rVV10 to ωB97M-V in the barrier differs by 0.07 eV between cluster and slab, or 10% of that value.", "zero_point_terms": "They are harmonic, from the vibrations of 13 atoms at and around the reacting bonds, with all the others held.", "warnings": "The optimiser's points go through the program's interface for dynamics, which can warn of a trajectory's energy whenever the search jumps to an unrelated structure. A real change of electronic state at a given structure shows against its single point, and is then listed as a doubt."}, "known_errors": ["Where 17 saddles from the same search were set against experiments, mostly for small molecules on silicon and metals, r²SCAN+rVV10's energy from the gas was off by 0.38 eV on average (70% of their mean size), and too low in 16. Against seven measured activation energies of eliminations from silanes, halodisilanes and germanes in the gas, r²SCAN+rVV10 with zero-point terms was off by 0.18 eV on average (8%), and missed our mark on the changes between like reactions (0.28 eV off, or about 100% of their mean size). On those molecules ωB97M-V (7%) and CCSD(T) (5%) met our marks. The highest step of one atom's removal didn't predict the measured activation energies of eight whole etches of Si and SiO₂, and missed our mark. Three of those, all by halogens or their atoms, had a stage for which no path to a stable product was found, and the other five were off by 0.8 eV on average (about 80%).", "In a random 44 steps with a whole barrier, a harder search from another seed moved that by a mean 0.04 eV (3%), and lowered no highest saddle by over 0.05 eV, but in two it found only a barrier 0.3 or 0.5 eV (5 or 48%) higher. Of eight with a partial or stray path, it lowered one by 1.05 eV (75% of those barriers' mean). Of 11 with no barrier, it gave a saddle in one. ", "Energies are electronic ones, extrapolated to no smearing, with no zero-point, thermal or entropy terms and no spin–orbit coupling. They hold for this slab and coverage, and the slab's size wasn't varied for this case."], "doubts": ["This is the flat monohydride, whereas a wafer that was last cleaned in HF is rougher and richer in H.", "Some of these results are doubtful; see the notes after them."], "reacting_bonds": {"mechanism_searched": "The reacting Si atom gains OH, and the H atom from which it parts gains H. The proton goes by way of NH₃, which takes it and gives up one of its own.", "site_and_mechanism": "by a relay", "bonds_to_form": ["Si49–O81", "N84–H82", "H73–H85"], "bonds_to_break": ["O81–H82", "N84–H85", "Si49–H73"]}, "outcome": "Two saddles were found on the path.", "values": [{"quantity": "barrier", "definition": "The energy of saddle 1 less that of the adsorbed complex. It's the path's largest rise from a minimum to a later saddle. The path itself starts 0.03 eV above the latter, and no barrier between those two was calculated. Each method takes its own largest such value, among the sound states that it calculated, so in CCSD(T) on a cluster, rev-vdW-DF2, RPBE and ωB97M-V it's from the adsorbed complex to saddle 2.", "eV": {"r²SCAN+rVV10": 0.66, "CCSD(T) on a cluster": 1.05, "HSE06-D3(BJ)": 0.75, "rev-vdW-DF2": 0.67, "RPBE": 0.85, "ωB97M-V": 0.98}, "agreement": "The slab's 4 methods with dispersion span 0.32 eV, or 48% of r²SCAN+rVV10's value.", "zero_point_term_to_add_eV": {"r²SCAN+rVV10": 0.03}}, {"quantity": "saddle's energy from the gas", "definition": "The energy of saddle 1 less that of the reactants apart. It's negative where the saddle lies below the gas's level. Each method takes its own largest such value, among the sound states that it calculated, so in CCSD(T) on a cluster, HSE06-D3(BJ), rev-vdW-DF2, RPBE and ωB97M-V it's from the reactants apart to saddle 2.", "eV": {"r²SCAN+rVV10": -0.03, "CCSD(T) on a cluster": 0.38, "HSE06-D3(BJ)": 0.1, "rev-vdW-DF2": 0.05, "RPBE": 0.88, "ωB97M-V": 0.28}, "agreement": "The slab's 4 methods with dispersion lie on both sides of zero, and span 0.31 eV.", "zero_point_term_to_add_eV": {"r²SCAN+rVV10": 0.18}}, {"quantity": "reverse barrier", "definition": "The energy of saddle 1 less that of the path's end. It's the largest such rise on the way back from the path's end. Each method takes its own largest such value, among the sound states that it calculated, so in CCSD(T) on a cluster, HSE06-D3(BJ), rev-vdW-DF2, RPBE and ωB97M-V it's from the path's end to saddle 2.", "eV": {"r²SCAN+rVV10": 0.95, "CCSD(T) on a cluster": 1.36, "HSE06-D3(BJ)": 0.98, "rev-vdW-DF2": 0.98, "RPBE": 1.04, "ωB97M-V": 1.28}, "agreement": "The slab's 4 methods with dispersion span 0.33 eV, or 35% of r²SCAN+rVV10's value.", "zero_point_term_to_add_eV": {"r²SCAN+rVV10": 0.17}}, {"quantity": "largest rise", "definition": "Each method's own largest rise from one state to a later one, between the reactants and the products, among the states that it calculated. In r²SCAN+rVV10 it's from the adsorbed complex to saddle 1.", "eV": {"r²SCAN+rVV10": 0.66, "CCSD(T) on a cluster": 1.05, "HSE06-D3(BJ)": 0.75, "rev-vdW-DF2": 0.67, "RPBE": 0.88, "ωB97M-V": 0.98}, "agreement": "The slab's 4 methods with dispersion span 0.32 eV, or 48% of r²SCAN+rVV10's value.", "zero_point_term_to_add_eV": {"r²SCAN+rVV10": 0.03}}, {"quantity": "adsorption energy", "definition": "The energy of the adsorbed complex less that of the reactants apart. It's negative where the gas binds, before it reacts. Only places near the reacting sites were searched.", "eV": {"CCSD(T) on a cluster": -0.67, "HSE06-D3(BJ)": -0.66, "rev-vdW-DF2": -0.62, "RPBE": 0.03, "ωB97M-V": -0.7}, "zero_point_term_to_add_eV": {"r²SCAN+rVV10": 0.15}}, {"quantity": "reaction energy", "definition": "The energy of the products apart less that of the reactants apart. It's negative where the step releases energy. The surface after was relaxed from this path's end, and may not be in its lowest form.", "eV": {"r²SCAN+rVV10": -0.59, "CCSD(T) on a cluster": -0.52, "HSE06-D3(BJ)": -0.46, "rev-vdW-DF2": -0.58, "RPBE": -0.39, "ωB97M-V": -0.53}, "agreement": "The slab's 4 methods with dispersion agree on the sign, and span 0.13 eV, or 22% of r²SCAN+rVV10's value. RPBE, without dispersion, has the same sign as r²SCAN+rVV10.", "zero_point_term_to_add_eV": {"r²SCAN+rVV10": -0.14}}, {"quantity": "reaction energy before anything leaves", "definition": "The energy of the path's end less that of the reactants apart.", "eV": {"r²SCAN+rVV10": -0.97, "CCSD(T) on a cluster": -0.98, "HSE06-D3(BJ)": -0.88, "rev-vdW-DF2": -0.94, "RPBE": -0.16, "ωB97M-V": -1.0}, "agreement": "The slab's 4 methods with dispersion agree on the sign, and span 0.12 eV, or 12% of r²SCAN+rVV10's value. RPBE, without dispersion, has the same sign as r²SCAN+rVV10.", "zero_point_term_to_add_eV": {"r²SCAN+rVV10": 0.0}}, {"quantity": "desorption energy of what leaves", "definition": "The energy of the products apart less that of the path's end. It includes the surface's relaxation afterwards, and no barrier to it was searched for.", "eV": {"r²SCAN+rVV10": 0.38, "CCSD(T) on a cluster": 0.46, "HSE06-D3(BJ)": 0.42, "rev-vdW-DF2": 0.36, "RPBE": -0.23, "ωB97M-V": 0.47}, "agreement": "The slab's 4 methods with dispersion agree on the sign, and span 0.11 eV, or 29% of r²SCAN+rVV10's value. RPBE, without dispersion, has the opposite sign to r²SCAN+rVV10.", "zero_point_term_to_add_eV": {"r²SCAN+rVV10": -0.14}}], "rate_constants": {"about": "log₁₀ of rates in s⁻¹ over one saddle at one site, by harmonic transition-state theory. Each takes its method's energies, and r²SCAN+rVV10's quantum vibrations of the atoms that the zero-point terms cover, with those under 50 cm⁻¹ raised to that. The spread is that of the methods with dispersion. It isn't the whole error, since tunnelling, other paths, anharmonic motion and the other atoms' entropy are left out. None is given where a barrier is too low for the theory, or from a molecule that the method binds by under 3kT. They haven't been checked against measurements, and aren't rates of growth or etching.", "tables": [{"of": "From the adsorbed complex over saddle 1. The molecule can desorb instead, so this doesn't rank gases by how readily they react. In CCSD(T) on a cluster and ωB97M-V another of the path's rises is larger, so there the step can be slower than this.", "rates": [{"celsius": 25, "log10_per_second": {"r²SCAN+rVV10": -0.4, "CCSD(T) on a cluster": -5.9, "HSE06-D3(BJ)": -1.8, "rev-vdW-DF2": 0.0, "RPBE": null, "ωB97M-V": -4.6}, "spread_in_decades": 5.9}, {"celsius": 250, "log10_per_second": {"r²SCAN+rVV10": 4.2, "CCSD(T) on a cluster": 1.1, "HSE06-D3(BJ)": 3.4, "rev-vdW-DF2": 4.5, "RPBE": null, "ωB97M-V": 1.8}, "spread_in_decades": 3.4}, {"celsius": 600, "log10_per_second": {"r²SCAN+rVV10": 6.6, "CCSD(T) on a cluster": 4.7, "HSE06-D3(BJ)": 6.1, "rev-vdW-DF2": 6.7, "RPBE": null, "ωB97M-V": 5.2}, "spread_in_decades": 2.0}]}, {"of": "Backwards from the path's end over saddle 1. The molecule can desorb instead, so this doesn't rank gases by how readily they react. In CCSD(T) on a cluster and ωB97M-V another of the path's rises is larger, so there the step can be slower than this.", "rates": [{"celsius": 25, "log10_per_second": {"r²SCAN+rVV10": -7.5, "CCSD(T) on a cluster": -13.4, "HSE06-D3(BJ)": -7.9, "rev-vdW-DF2": -7.6, "RPBE": null, "ωB97M-V": -12.0}, "spread_in_decades": 5.9}, {"celsius": 250, "log10_per_second": {"r²SCAN+rVV10": 0.0, "CCSD(T) on a cluster": -3.4, "HSE06-D3(BJ)": -0.3, "rev-vdW-DF2": -0.1, "RPBE": null, "ωB97M-V": -2.6}, "spread_in_decades": 3.4}, {"celsius": 600, "log10_per_second": {"r²SCAN+rVV10": 3.7, "CCSD(T) on a cluster": 1.7, "HSE06-D3(BJ)": 3.6, "rev-vdW-DF2": null, "RPBE": null, "ωB97M-V": 2.2}}]}]}, "notes": ["Where two minima follow each other on the path, the saddle between them wasn't located. They can differ in conformation or in bonding.", "A separate search over sites and conformers found no product of this equation alone that lies more than 0.05 eV below this path's.", "The first search's path had its top at -0.03 eV from the reactants apart in r²SCAN+rVV10, and a saddle at which none of the step's bonds was clearly changing. So the search was repeated from another seed. That gave a path whose saddles and end reach -0.03 eV, and whose reaction energy, with any further reactions, is -0.60 eV. It was less sound or not clearly better, so this record gives the first. The first's reaction energy is -0.59 eV."], "states": {"about": "All of these are r²SCAN+rVV10's, unless a key names another method. An atom's number is its place in the cell, and a bonded neighbour is any atom within about 1.3 times the sum of the covalent radii, which at a saddle can be a mere contact. Energies count from the surface before the step, with any arriving gas far away. An imaginary wavenumber is from DFT's curvature along a direction that the optimiser's model gave, so its size is a lower limit. Stiff vibrations are the harmonic ones above 1300 cm⁻¹, of the atoms around the reacting bonds alone. Bader's charges are left out where their basins were doubtful, and on a slab with covalent bonds between like atoms, where their signs can mislead. Löwdin's are on another scale, and are too positive by the electrons that their orbitals miss, as their mean shows. A slab's gap and edges are those of the whole thin slab at its k-points, surface states and underside included, so they aren't the material's own. Those points omit Γ, so they can overstate even the slab's gap, and serve only to compare states. Where a molecule has no bound empty level, its LUMO is a state of its box. The dipole is the whole cell's, and is positive where its positive end is on top.", "in_order": [{"state": "the surface before the step", "is": "a minimum", "lengths_Å": {"Si49–H73": 1.49}, "stiff_vibrations_per_cm": [2154, 2161], "bonded_neighbours_Å": {"Si49": "H73 1.49, Si41 2.36, Si48 2.36, Si52 2.41", "H73": "Si49 1.49"}, "loewdin_charges_e": {"Si49": 0.15, "H73": -0.04, "mean of all atoms": 0.04}, "gap_eV": {"r²SCAN+rVV10": 1.69, "HSE06-D3(BJ)": 2.12}, "band_edges_from_the_vacuum_eV": {"r²SCAN+rVV10": {"highest_filled": -5.24, "lowest_empty": -3.56}, "HSE06-D3(BJ)": {"highest_filled": -5.49, "lowest_empty": -3.37}}, "dipole_e_Å": 0.04}, {"state": "the first arriving gas", "is": "a molecule of H₂O", "lengths_Å": {"O81–H82": 0.96}, "stiff_vibrations_per_cm": [1642, 3811, 3913], "bonded_neighbours_Å": {"O81": "H82 0.96, H83 0.96", "H82": "O81 0.96"}, "loewdin_charges_e": {"O81": -0.73, "H82": 0.43, "mean of all atoms": 0.04}, "homo_lumo_gap_eV": {"r²SCAN+rVV10": 7.22, "HSE06-D3(BJ)": 7.97}}, {"state": "the second arriving gas", "is": "a molecule of NH₃", "lengths_Å": {"N84–H85": 1.01}, "stiff_vibrations_per_cm": [1670, 1671, 3475, 3593, 3593], "bonded_neighbours_Å": {"N84": "H86 1.01, H85 1.01, H87 1.01", "H85": "N84 1.01"}, "loewdin_charges_e": {"N84": -0.82, "H85": 0.33, "mean of all atoms": 0.04}, "homo_lumo_gap_eV": {"r²SCAN+rVV10": 6.23, "HSE06-D3(BJ)": 6.76}}, {"state": "the adsorbed complex", "is": "a minimum off the path, the lowest that was found with the gas whole, which may lie at another site", "lengths_Å": {"N84–H82": 1.92, "O81–H82": 0.98, "N84–H85": 1.01, "O81–Si41": 3.23, "O81–Si49": 3.35}, "bonded_neighbours_Å": {"Si41": "Si49 2.35, Si50 2.35, Si37 2.36, Si34 2.38", "Si49": "H73 1.49, Si41 2.35, Si48 2.36, Si52 2.40", "O81": "H83 0.96, H82 0.98", "H82": "O81 0.98", "N84": "H86 1.01, H85 1.01, H87 1.02", "H85": "N84 1.01"}, "loewdin_charges_e": {"Si41": 0.06, "Si49": 0.16, "O81": -0.73, "H82": 0.39, "N84": -0.76, "H85": 0.33, "mean of all atoms": 0.04}, "gap_eV": {"r²SCAN+rVV10": 1.68, "HSE06-D3(BJ)": 2.11}, "dipole_e_Å": 0.32}, {"state": "the path's start", "is": "a minimum", "energy_eV": -0.66, "lengths_Å": {"Si49–O81": 3.17, "N84–H82": 1.89, "H73–H85": 2.73, "O81–H82": 0.98, "N84–H85": 1.01, "Si49–H73": 1.49}}, {"state": "saddle 1", "is": "a saddle", "energy_eV": -0.03, "lengths_Å": {"Si49–O81": 1.83, "N84–H82": 1.13, "H73–H85": 2.25, "O81–H82": 1.44, "N84–H85": 1.02, "Si49–H73": 1.53}, "angles_deg": {"H82–O81–Si49": 104, "H73–Si49–O81": 82, "O81–H82–N84": 169, "H85–N84–H82": 108, "N84–H85–H73": 106, "Si49–H73–H85": 119}, "imaginary_wavenumber_per_cm": 61, "bonded_neighbours_Å": {"Si49": "H73 1.53, O81 1.83, Si41 2.38, Si48 2.45, Si52 2.52", "H73": "Si49 1.53", "O81": "H83 0.97, Si49 1.83", "H82": "N84 1.13", "N84": "H86 1.01, H87 1.02, H85 1.02, H82 1.13", "H85": "N84 1.02"}, "loewdin_charges_e": {"Si49": 0.46, "H73": -0.18, "O81": -0.74, "H82": 0.35, "N84": -0.55, "H85": 0.37, "mean of all atoms": 0.04}, "gap_eV": {"r²SCAN+rVV10": 1.48, "HSE06-D3(BJ)": 1.89}, "dipole_e_Å": 0.7}, {"state": "intermediate 1", "is": "a minimum", "energy_eV": -0.08, "lengths_Å": {"Si49–O81": 1.74, "N84–H82": 1.08, "H73–H85": 2.16, "O81–H82": 1.6, "N84–H85": 1.03, "Si49–H73": 1.55}}, {"state": "intermediate 2", "is": "a minimum", "energy_eV": -0.1, "lengths_Å": {"Si49–O81": 1.7, "N84–H82": 1.02, "H73–H85": 1.35, "O81–H82": 2.86, "N84–H85": 1.09, "Si49–H73": 1.62}}, {"state": "saddle 2", "is": "a saddle", "energy_eV": -0.03, "lengths_Å": {"Si49–O81": 1.7, "N84–H82": 1.02, "H73–H85": 1.04, "O81–H82": 2.31, "N84–H85": 1.28, "Si49–H73": 1.75}, "angles_deg": {"H82–O81–Si49": 111, "H73–Si49–O81": 82, "O81–H82–N84": 111, "H85–N84–H82": 102, "N84–H85–H73": 174, "Si49–H73–H85": 114}, "imaginary_wavenumber_per_cm": 649, "bonded_neighbours_Å": {"Si49": "O81 1.70, H73 1.75, Si41 2.36, Si48 2.37, Si52 2.56", "H73": "Si49 1.75", "O81": "H83 0.96, Si49 1.70", "H82": "N84 1.02", "N84": "H86 1.01, H87 1.02, H82 1.02, H85 1.28", "H85": "N84 1.28"}, "loewdin_charges_e": {"Si49": 0.61, "H73": -0.19, "O81": -0.77, "H82": 0.37, "N84": -0.59, "H85": 0.24, "mean of all atoms": 0.04}, "gap_eV": {"r²SCAN+rVV10": 1.66, "HSE06-D3(BJ)": 2.09}, "dipole_e_Å": 0.53}, {"state": "the path's end", "is": "a minimum", "energy_eV": -0.97, "lengths_Å": {"Si49–O81": 1.67, "N84–H82": 1.02, "H73–H85": 0.74, "O81–H82": 2.05, "N84–H85": 3.67, "Si49–H73": 4.08}, "stiff_vibrations_per_cm": [1643, 1670, 2135, 3443, 3560, 3591, 3836, 4380], "bonded_neighbours_Å": {"Si49": "O81 1.67, Si41 2.35, Si48 2.36, Si52 2.41", "H73": "H85 0.74", "O81": "H83 0.96, Si49 1.67", "H82": "N84 1.02", "N84": "H87 1.01, H86 1.01, H82 1.02", "H85": "H73 0.74"}, "loewdin_charges_e": {"Si49": 0.6, "H73": 0.03, "O81": -0.74, "H82": 0.32, "N84": -0.8, "H85": 0.02, "mean of all atoms": 0.04}, "gap_eV": {"r²SCAN+rVV10": 1.65, "HSE06-D3(BJ)": 2.08}, "dipole_e_Å": 0.29}, {"state": "the surface after the step", "is": "a minimum", "lengths_Å": {"Si49–O81": 1.66}, "stiff_vibrations_per_cm": [2144, 3846], "bonded_neighbours_Å": {"Si49": "O81 1.66, Si41 2.35, Si48 2.36, Si52 2.42", "O81": "H83 0.96, Si49 1.66"}, "loewdin_charges_e": {"Si49": 0.63, "O81": -0.74, "mean of all atoms": 0.04}, "gap_eV": {"r²SCAN+rVV10": 1.65, "HSE06-D3(BJ)": 2.08}, "band_edges_from_the_vacuum_eV": {"r²SCAN+rVV10": {"highest_filled": -5.11, "lowest_empty": -3.46}, "HSE06-D3(BJ)": {"highest_filled": -5.36, "lowest_empty": -3.28}}, "dipole_e_Å": 0.12}, {"state": "the first leaving gas", "is": "a molecule of H₂", "lengths_Å": {"H73–H85": 0.74}, "stiff_vibrations_per_cm": [4429], "bonded_neighbours_Å": {"H73": "H85 0.74", "H85": "H73 0.74"}, "loewdin_charges_e": {"H73": 0.04, "H85": 0.04, "mean of all atoms": 0.04}, "homo_lumo_gap_eV": {"r²SCAN+rVV10": 10.91, "HSE06-D3(BJ)": 11.49}}, {"state": "the second leaving gas", "is": "a molecule of NH₃", "lengths_Å": {"N84–H82": 1.01}, "stiff_vibrations_per_cm": [1669, 1671, 3477, 3593, 3594], "bonded_neighbours_Å": {"H82": "N84 1.01", "N84": "H87 1.01, H82 1.01, H86 1.01"}, "loewdin_charges_e": {"H82": 0.33, "N84": -0.82, "mean of all atoms": 0.04}, "homo_lumo_gap_eV": {"r²SCAN+rVV10": 6.23, "HSE06-D3(BJ)": 6.76}}]}, "structures": {"about": "Positions in Å of the reacting groups and the atoms that hold them, with the vacuum along +z. The minima and saddles are r²SCAN+rVV10's. The slab is periodic in its plane, so two bonded atoms may be printed a cell apart.", "the path's start": "Si41 4.15 6.72 13.76; Si48 1.44 4.00 13.70; Si49 3.21 4.91 14.96; Si52 4.92 3.22 14.98; H73 2.73 5.25 16.33; O81 5.17 5.56 17.36; H82 4.55 6.30 17.56; H83 6.02 5.83 17.72; N84 3.23 7.64 17.75; H85 2.37 7.27 18.13; H86 3.46 8.46 18.30; H87 3.02 7.98 16.82", "saddle 1": "Si41 4.10 6.70 13.73; Si48 1.55 4.04 13.73; Si49 3.16 5.11 15.23; Si52 4.85 3.25 15.00; H73 1.92 5.71 15.90; O81 3.94 5.59 16.81; H82 3.46 6.93 17.05; H83 4.89 5.42 16.88; N84 2.93 7.93 17.09; H85 2.00 7.81 16.69; H86 2.84 8.28 18.04; H87 3.44 8.61 16.53", "saddle 2": "Si41 4.16 6.69 13.71; Si48 1.45 4.01 13.75; Si49 3.08 5.10 15.08; Si52 4.87 3.28 14.93; H73 1.86 6.32 15.36; O81 3.17 5.14 16.77; H82 3.02 7.31 17.55; H83 3.80 4.48 17.10; N84 2.60 7.91 16.86; H85 2.16 7.07 16.00; H86 1.84 8.47 17.25; H87 3.30 8.53 16.46", "the path's end": "Si41 4.15 6.73 13.76; Si48 1.44 4.01 13.72; Si49 3.25 4.90 14.94; Si52 4.95 3.20 14.92; H73 -0.36 5.36 16.79; O81 2.89 5.33 16.52; H82 2.85 7.37 16.77; H83 2.65 4.61 17.11; N84 2.78 8.33 16.45; H85 0.34 5.61 16.70; H86 1.96 8.73 16.89; H87 3.58 8.83 16.82"}, "notes_on_the_results": {"doubts": ["At saddle 1 none of the step's own bonds is clearly forming or breaking: each is either well beyond a bond's length or little changed by the unstable mode, in which H83 moves most. So it's either a very loose saddle or that of another motion on the way, such as a group's turning. Values that rest on it are this path's, and a better path may lie lower."]}, "run_times": ["search for the step's paths with the learned potential PET-MAD and D3(BJ), 2 runs (87 atoms): 3,107 to 4,481 s each on 16 vCPUs (AMD EPYC).", "starts for a second search with the learned potential PET-MAD and D3(BJ), 2 runs (87 atoms): 303 to 375 s each on 8 vCPUs (AMD EPYC).", "searches for saddles and their ends with a learned potential, and not DFT, 2 runs (87 atoms): 110 to 142 s each on one shared H100.", "single points on a second search's paths with the learned potential PET-MAD and D3(BJ), 2 runs (87 atoms): 52 to 107 s each on 4 vCPUs (AMD EPYC, Intel Xeon).", "r²SCAN+rVV10 relaxation, with the learned potential PET-MAD choosing the steps, 16 runs (80 to 87 atoms): 39 to 93 s each on 16 vCPUs (AMD EPYC, Intel Xeon).", "r²SCAN+rVV10 single point, with a search for lower electronic states, 28 runs (80 to 87 atoms): 72 to 141 s each on 16 vCPUs (AMD EPYC, Intel Xeon).", "r²SCAN+rVV10 relaxation of a molecule in the DFT code, with the learned potential PET-MAD choosing the steps, 7 runs (2 to 4 atoms): 9 to 30 s each on 8 vCPUs (AMD EPYC).", "r²SCAN+rVV10 single point of a molecule in the DFT code, with a search for lower electronic states, 7 runs (2 to 4 atoms): 13 to 36 s each on 8 vCPUs (AMD EPYC).", "r²SCAN+rVV10 search for saddles and their ends in the DFT code, with the learned potential PET-MAD choosing the steps, 2 runs (87 atoms): 1,921 to 2,014 s each on 16 vCPUs (AMD EPYC, Intel Xeon).", "search for the lowest product with the learned potential PET-MAD and D3(BJ), 2 runs (83 to 87 atoms): 146 to 184 s each on 16 vCPUs (AMD EPYC).", "first guesses at the step's saddles with the learned potential PET-MAD and D3(BJ) (83 atoms): 258 s on 16 vCPUs (AMD EPYC).", "relaxations with a learned potential, and not DFT (81 atoms): 20 s on one shared H100.", "checks of the proposed structures with the learned potential PET-MAD and D3(BJ) (83 atoms): 20 s on 8 vCPUs (AMD EPYC).", "rev-vdW-DF2 single point of a molecule in the DFT code, with a search for lower electronic states, 6 runs (2 to 4 atoms): 9 to 28 s each on 8 vCPUs (AMD EPYC, Intel Xeon).", "RPBE single point of a molecule in the DFT code, with a search for lower electronic states, 6 runs (2 to 4 atoms): 6 to 13 s each on 8 vCPUs (AMD EPYC).", "HSE06-D3(BJ) single point of a molecule in the DFT code, with a search for lower electronic states, 6 runs (2 to 4 atoms): 11 to 31 s each on 8 vCPUs (AMD EPYC, Intel Xeon).", "ωB97M-V single point of a molecule in the DFT code, with a search for lower electronic states, 6 runs (2 to 4 atoms): 30 to 57 s each on 8 vCPUs (AMD EPYC).", "rev-vdW-DF2 single point, with a search for lower electronic states (80 atoms): 44 s on 16 vCPUs (AMD EPYC).", "RPBE single point, with a search for lower electronic states (80 atoms): 43 s on 16 vCPUs (AMD EPYC).", "HSE06-D3(BJ) single point, with a search for lower electronic states (80 atoms): 15 s on one H200.", "ωB97M-V single point, with a search for lower electronic states (80 atoms): 32 s on one H200.", "rev-vdW-DF2 single points on 5 structures in the DFT code, with a search for lower electronic states, 2 runs (87 atoms): 270 to 387 s each on 16 vCPUs (AMD EPYC, Intel Xeon).", "RPBE single points on 5 structures in the DFT code, with a search for lower electronic states, 2 runs (87 atoms): 217 to 237 s each on 16 vCPUs (AMD EPYC).", "HSE06-D3(BJ) single points on 5 structures in the DFT code, with a search for lower electronic states, 2 runs (87 atoms): 69 to 86 s each on one H200.", "ωB97M-V single points on 5 structures in the DFT code, with a search for lower electronic states, 2 runs (87 atoms): 167 to 187 s each on one H200.", "r²SCAN+rVV10 force constants by finite differences in the DFT code, 10 runs (80 to 87 atoms): 319 to 962 s each on 16 vCPUs (AMD EPYC, Intel Xeon).", "r²SCAN+rVV10 force constants by finite differences in the DFT code, 6 runs (2 to 4 atoms): 31 to 112 s each on 8 vCPUs (AMD EPYC, Intel Xeon).", "single points of a molecule or a capped cluster in HSE06-D3(BJ), ωB97M-V, r²SCAN+rVV10, in a triple-zeta basis, in the DFT code, 10 runs (2 to 21 atoms): 2 to 21 s each on 8 vCPUs (AMD EPYC, Intel Xeon).", "CCSD(T) of a molecule or a capped cluster in a triple-zeta basis, with MP2 in a quadruple-zeta one, in the DFT code, 6 runs (2 to 15 atoms): 3 to 50 s each on 8 vCPUs (AMD EPYC, Intel Xeon).", "CCSD(T) of a molecule or a capped cluster in a triple-zeta basis, with MP2 in a quadruple-zeta one, in the DFT code, 4 runs (21 atoms): 58 to 86 s each on 16 vCPUs (AMD EPYC)."]}